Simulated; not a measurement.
{"formula": "Y3Mg2RhIr2Sn", "space_group": "Amm2", "property": "electric field gradients and quadrupole couplings", "method": {"name": "r²SCAN", "program": "dft", "known_error": "These runs use's own PAW data, which differ from the ground state's."}, "notes": ["The gradients are for atoms at rest. Vzz is the tensor's principal value of largest size. A coupling is the size of eQVzz/h, for the isotope's tabulated quadrupole moment Q (Stone, IAEA, INDC(NDS)-0833, 2021). A site's number counts its element's sites in the structure's order.", "Spin–orbit coupling is left out, which can move the gradients at and beside Ir and Sn. In our tests it moved some heavy elements' by next to nothing, and Bi's in Bi₂Se₃ by over half.", "At Y1, Y2, Mg, Rh and Sn, a coarser mesh of k-points may change the gradient by up to a quarter, or by 0.04 × 10²¹ V/m² where it is small."], "caution": "Some of these results are doubtful; see the notes after them.", "structure": {"cell": {"a": 4.01, "b": 12.654, "c": 7.368}, "sites": [["Y", "2a", 0, 0, 0], ["Y", "4d", 0, 0.2042, 0.3754], ["Mg", "4e", 0.5, 0.1231, 0.7088], ["Rh", "2a", 0, 0, 0.5767], ["Ir", "4e", 0.5, 0.1664, 0.0827], ["Sn", "2b", 0.5, 0, 0.3364]], "relaxed_in": "r²SCAN", "starting_structure": "a calculated one from the Open Quantum Materials Database"}, "values": {"sites": {"Y1": {"Vzz_1e21_V_per_m2": 2.66, "asymmetry": 0.13}, "Y2": {"Vzz_1e21_V_per_m2": 3.9, "asymmetry": 0.98}, "Mg": {"Vzz_1e21_V_per_m2": -0.7, "asymmetry": 0.17, "isotope": "25Mg", "quadrupole_coupling_size_MHz": 3.35, "highest_NQR_line_MHz": 1.0}, "Rh": {"Vzz_1e21_V_per_m2": -5.26, "asymmetry": 0.19}, "Ir": {"Vzz_1e21_V_per_m2": -23.2, "asymmetry": 0.83, "Vzz_axis": "towards a neighbouring Sn", "isotope": "191Ir", "quadrupole_coupling_size_MHz": 458, "highest_NQR_line_MHz": 254}, "Sn": {"Vzz_1e21_V_per_m2": 2.33, "asymmetry": 0.95}}}, "ground_state": {"method": "r²SCAN", "program": "dft", "energy_above_hull_meV_per_atom": 37, "magnetic_order": "none"}, "notes_on_the_results": {"notes": ["By Löwdin's projections in the DFT code, Ir's d orbitals hold 8.34 electrons, and dxy + dx²−y² − (dxz + dyz)/2 − dz² is +0.07, with z along the axis of Vzz. These counts move charge from anions to cations, so they compare only between sites with like neighbours, and to about 0.03 electron. A positive imbalance makes Vzz more positive, but uneven p orbitals, which aren't counted, often outweigh it.", "The gradient at Ir is less sure than the known error says.", "Where the asymmetry is near 1, Vzz's sign and axis say little."]}, "run_times": {"this_property": ["r²SCAN single point with electric field gradients (9 atoms, 2,112 k-points): 3.0 min on 4 vCPUs (Intel Xeon).", "r²SCAN single point with electric field gradients on a coarser k-mesh as a check (9 atoms, 1,056 k-points): 2.5 min on 4 vCPUs (Intel Xeon).", "r²SCAN single point (9 atoms, 480 k-points): 49 s on 4 vCPUs (AMD EPYC).", "Together these used 25 vCPU-minutes."]}}